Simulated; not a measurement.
{"formula": "Ni(IO3)2·2H2O", "space_group": "Pbca", "property": "band gap", "method": {"name": "HSE06, without phonons or spin–orbit coupling, but for the values that name the coupling", "program": "dft", "known_error": "In our tests on 44 magnetic insulators of 3d metals, HSE06 missed the measured gap, mostly an edge of absorption, by 0.7 eV on average, and was usually too wide."}, "notes": ["Excitations within a partly filled d shell can absorb light far below this gap.", "That is with the moments along c, and is only an estimate, since a magnet's band edges may be other states in the two methods.", "The remaining notes are on the crystal's structure and ground state.", "r²SCAN+rVV10 can choose the wrong magnetic order, or give one to a crystal that really has none."], "structure": {"cell": {"a": 6.508, "b": 9.049, "c": 11.988}, "sites": [["Ni", "4a", 0, 0, 0], ["H", "8c", 0.2491, 0.1053, 0.145], ["H", "8c", 0.2257, 0.0669, 0.6474], ["I", "8c", 0.2149, 0.7252, 0.8649], ["O", "8c", 0.0527, 0.2104, 0.9492], ["O", "8c", 0.1725, 0.2222, 0.7266], ["O", "8c", 0.1758, 0.5761, 0.3719], ["O", "8c", 0.2587, 0.0182, 0.0971]], "relaxed_in": "r²SCAN+rVV10", "starting_structure": "a calculated one from the Materials Project"}, "values": {"band_gap_eV": 3.82, "gap_type": "direct", "valence_top_at": "Γ", "conduction_bottom_at": "Γ", "least_direct_gap_eV": 3.82, "band_gap_with_spin_orbit_eV": 3.74}, "ground_state": {"method": "r²SCAN+rVV10", "program": "dft", "energy_above_hull_meV_per_atom": 0, "band_gap_eV": 2.32, "band_gap_with_spin_orbit_eV": 2.24, "magnetic_order": "antiferromagnetic"}, "notes_on_the_results": {"notes": ["The gap with spin–orbit coupling is HSE06's, less the 0.08 eV that the coupling takes from the gap in r²SCAN+rVV10 on this structure."]}, "run_times": {"this_property": ["HSE06 single point with band energies (60 atoms, 18 k-points, bands at 6 k-points, spin-polarised): 1.7 min on 32 vCPUs (AMD EPYC)."]}}